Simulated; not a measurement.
{"formula": "AgRhTeO6", "space_group": "P-31c", "property": "magnetic ordering temperature, exchange couplings and magnons", "method": {"name": "r²SCAN linear response, with a classical Monte Carlo", "program": "The DFT code and UppASD 6.0.2", "known_error": "Our tests had too few crystals with such spins to give its error, but a weak ferromagnet's temperature can be over ten times too high."}, "notes": ["These values belong to the calculated collinear order, which may well not be the real one, and another order would have others.", "The spins are turned slightly, with all the electrons free to relax, and the energy is mapped on E = −Σ J e·e over pairs of unit vectors, so a positive J favours parallel spins.", "The response is on a k-mesh of 500 points, with 192 empty bands and a smearing of 0.1 eV.", "The Curie–Weiss temperature is much rougher than an ordering temperature, and can have the wrong sign where couplings compete.", "A coupling's neighbours are the number of such pairs that an atom of its first site has, on average.", "The values leave out spin–orbit coupling.", "The remaining notes are on the crystal's structure and ground state.", "Without a U, r²SCAN can turn an insulating oxide or halide with moments into a metal.", "The magnetic orders were compared without spin–orbit coupling, which is strong on Rh, and can change which is lowest.", "r²SCAN can give a metal moments that are too large, or that the real one lacks, and can choose the wrong order."], "caution": "Some of these results are doubtful; see the notes after them.", "structure": {"cell": {"a": 5.178, "c": 9.551}, "sites": [["Ag", "2b", 0, 0, 0], ["Rh", "2c", "1/3", "2/3", 0.25], ["Te", "2d", "2/3", "1/3", 0.25], ["O", "12i", 0.0029, 0.372, 0.6371]], "relaxed_in": "r²SCAN", "starting_structure": "a calculated one from the Alexandria database"}, "values": {"neel_temperature_K": 76, "mean_field_temperature_K": 91, "curie_weiss_temperature_K": -25, "model_keeps_the_order": true, "magnon_bandwidth_meV": 50, "fastest_magnon_speed_km_per_s": 17, "slowest_magnon_speed_km_per_s": 10, "mean_spins_with_what_they_induce_μB": {"Rh": 1.39}, "chief_couplings": [{"pair": "Rh–Rh", "distance_Å": 5.18, "neighbours": 2, "spins": "parallel", "J_meV": 3.93}, {"pair": "Rh–Rh", "distance_Å": 5.18, "neighbours": 4, "spins": "parallel", "J_meV": 0.85}, {"pair": "Rh–Rh", "distance_Å": 5.63, "neighbours": 2, "spins": "opposed", "J_meV": -2.72}, {"pair": "Rh–Rh", "distance_Å": 5.63, "neighbours": 4, "spins": "opposed", "J_meV": -0.43}, {"pair": "Rh–Rh", "distance_Å": 7.65, "neighbours": 2, "spins": "opposed", "J_meV": -1.43}, {"pair": "Rh–Rh", "distance_Å": 7.65, "neighbours": 2, "spins": "opposed", "J_meV": -1.06}, {"pair": "Rh–Rh", "distance_Å": 7.65, "neighbours": 2, "spins": "opposed", "J_meV": -0.32}, {"pair": "Rh–Rh", "distance_Å": 8.97, "neighbours": 6, "spins": "parallel", "J_meV": -0.67}, {"pair": "Rh–Rh", "distance_Å": 9.24, "neighbours": 2, "spins": "opposed", "J_meV": -0.57}, {"pair": "Rh–Rh", "distance_Å": 9.24, "neighbours": 8, "spins": "opposed", "J_meV": -0.29}, {"pair": "Rh–Rh", "distance_Å": 9.24, "neighbours": 2, "spins": "opposed", "J_meV": 0.28}, {"pair": "Rh–Rh", "distance_Å": 10.86, "neighbours": 6, "spins": "parallel", "J_meV": 0.27}, {"pair": "Rh–Rh", "distance_Å": 10.86, "neighbours": 6, "spins": "parallel", "J_meV": -0.14}, {"pair": "Rh–Rh", "distance_Å": 11.79, "neighbours": 2, "spins": "opposed", "J_meV": -0.43}, {"pair": "Rh–Rh", "distance_Å": 11.79, "neighbours": 4, "spins": "opposed", "J_meV": 0.19}, {"pair": "Rh–Rh", "distance_Å": 11.79, "neighbours": 6, "spins": "opposed", "J_meV": -0.08}]}, "ground_state": {"method": "r²SCAN", "program": "dft", "energy_above_hull_meV_per_atom": 40, "magnetic_order": "antiferromagnetic"}, "notes_on_the_results": {"notes": ["An oxide or a halide without a gap is often a false metal, whose couplings can be far from the real crystal's.", "In this calculation it is a metal.", "All of one atom's couplings add up to: Rh +23.5 meV. In such a sum each counts as positive where it favours this order. The model fades them out between 7 and 14 Å, and each sum is of the faded ones, though the chief couplings are given whole. Pairs that the crystal's symmetry relates have different couplings in this order, which no Heisenberg model on a rigid lattice would give. One cause may be that the order strains the cell, so that the pairs' lengths differ from those listed by up to 0.18 Å. The couplings are therefore averaged for all but the magnons, and then add up to: Rh +23.5 meV. In the model, parallel spins lie 15 meV per spin above this order, with the structure held.", "In the model this order is stable against every small turn, so no spiral, canting or other order lies lower.", "The magnons are from linear spin-wave theory without anisotropy. The higher magnons would be broadened by the electrons' spin flips.", "The remaining notes are on the crystal's structure and ground state.", "A distortion to a lower symmetry strains the crystal by up to 2.1% and shifts atoms by up to 0.05 Å, which is averaged out in the structure that is given."]}, "run_times": {"this_property": ["r²SCAN single point (18 atoms, 60 k-points, spin-polarised, light settings): 29 s on 4 vCPUs (AMD EPYC).", "r²SCAN single point with exchange couplings (18 atoms, 500 k-points, spin-polarised): 42 min on 32 vCPUs (AMD EPYC).", "UppASD, classical Heisenberg Monte Carlo temperature scan with the model's ground state and spin waves (2 spins and 114 couplings per cell, supercells of some thousands of spins): 25 s on 16 vCPUs (Intel Xeon).", "Together these used 23 vCPU-hours."]}}